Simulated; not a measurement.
{"material": "amorphous SiO₂/largely crystalline HfO₂ with an oxide layer of 75% Be and 25% Ce", "family": "dipole layers between amorphous silica and largely crystalline hafnia", "design": {"dopant": "Be", "codopant": "Ce", "share": 25}, "added_cations_1e14_per_cm2": {"Be": 5.44, "Ce": 1.81}, "method": "Learned potentials made this structure. NEP89 quenched the two films, and PET-MAD relaxed them, and then, with every mass set to 25 u, melted the middle of the stack at 5000 K, held it at 3200 K for 4.5 ps, cooled it to 1400 K in 9 ps and then to 100 K, and relaxed it. r²SCAN at 500 eV (PAW, Γ point, dipole correction) then relaxed it for up to 12 steps, towards 0.12 eV/Å. Atoms tagged 0 stayed where the potentials put them, and those tagged 2 moved as one body. The undoped stacks' and crystalline oxides' values were calculated beforehand in the DFT code, with the same PAW files. A threshold shift is the vacuum step of a blank, which is the same stack with a layer of HfO₂, less this stack's.", "check_against_measurements": "This method missed its check: for six elements, differences between mean shifts were 0.32 V off, where 0.25 was allowed and predicting no change gives 0.44. That supports a large change's direction, and not its size. The other quantities are unchecked. No measured shift was compared for Be. No measured shift was compared for Ce.", "limits": "There is no silicon channel, gate metal or fixed charge, and the layer was put at the interface by hand. The potentials have no explicit long-range electrostatics. PET-MAD's energies favour large dipoles more than r²SCAN's do, so it probably exaggerates differences between layers. The slab's free faces can set its gap. The melt's height is fixed by an assumed volume for each oxide, which the added thickness mostly repeats.", "note": "This is one small glass. Its step scatters from glass to glass by 0.6 to 1.2 V, depending on the layer, so only the mean of many is a prediction. A state's shares are as the DFT code divides it among the atoms, and another division would give other shares.", "zero_of_the_shifts": "The blank only adds HfO₂ to HfO₂, which should shift nothing, yet its vacuum step lies 0.26 ± 0.05 V from that of the stack with no layer, for an unknown cause. So the zero of these shifts is unsure by about that much, and those from the blank were mostly more negative than the measured ones. This layer's mean shift is negative from the blank and positive from the stack with no layer, so the calculation doesn't show which way it moves a threshold.", "threshold_shift_of_all_cells_V": {"mean": -0.1, "standard_error": 0.067, "cells": 124, "mean_from_the_stack_with_no_layer": 0.153}, "r2SCAN": {"vacuum_step_hafnia_less_silica_eV": -1.018, "slab_gap_eV": 1.306, "highest_filled_state_shares": {"O": 0.95, "Si": 0.0, "Hf": 0.04, "Be": 0.0, "Ce": 0.0}, "lowest_empty_state_shares": {"O": 0.03, "Si": 0.0, "Hf": 0.0, "Be": 0.0, "Ce": 0.97}, "threshold_shift_V": 0.27, "largest_force_left_eV_per_angstrom": 1.327, "dopants": {"Be": {"effective_coordination_number": 3.1, "oxygen_bond_angstrom": 1.571, "share_of_its_oxygens_on_Si": 0.31, "share_of_its_oxygens_on_Hf": 0.56}, "Ce": {"effective_coordination_number": 4.36, "oxygen_bond_angstrom": 2.181, "share_of_its_oxygens_on_Si": 0.0, "share_of_its_oxygens_on_Hf": 0.8}}, "Si_O_Si_bridges": 44, "oxygens_on_one_Si": 8, "O_O_bonds": 0}, "structure_from_the_learned_potentials": {"cell_angstrom": [10.5, 10.5, 28.0], "elements": "O Si Si O Si Si O O O O O O O O Si Si O Si O O Si O Si O O O O O O O O O Si Si Si Si O Si O O O O O O O O O Si Si Si O O Si O Si Si Si O O Si O Si O O O O O O O O Si O O O O Hf O Hf Hf O O Hf O O Hf O O O O O O O O O Hf O O O O Hf Hf O Hf Hf Hf O O Hf O Hf O O Hf Hf Hf O Hf O Hf Hf O Hf O O O O O O O O O O O O Hf O O Hf O O Hf Hf O O Be Be O O Be O Be O O O Ce Be Ce O Be O O O", "tags": "001111010100100111101010100001111000001110011111100001000101111000001001212112212111211222221112121212211222212222211212111111122121111222211212111111111111111111", "positions_angstrom": [[3.792, 8.636, 7.721], [7.759, 6.128, 5.988], [9.793, 1.329, 9.565], [5.421, 7.43, 12.555], [0.059, 8.754, 9.036], [2.117, 9.505, 11.088], [2.529, 9.743, 5.792], [4.185, 4.912, 9.891], [0.84, 8.974, 7.595], [9.645, 7.404, 9.047], [9.82, 1.981, 8.124], [0.315, 0.647, 6.104], [1.183, 8.528, 10.212], [5.934, 2.507, 5.698], [5.158, 8.145, 8.462], [6.143, 0.97, 12.152], [5.408, 10.202, 12.815], [3.191, 1.173, 9.092], [0.462, 8.311, 14.384], [5.305, 6.587, 8.08], [4.964, 3.599, 13.591], [7.894, 6.068, 7.599], [3.298, 5.027, 11.232], [7.062, 10.428, 5.652], [6.516, 3.232, 9.658], [6.581, 5.103, 5.54], [7.075, 1.338, 7.85], [5.059, 8.904, 5.415], [7.426, 7.683, 5.579], [4.953, 8.242, 10.06], [3.232, 8.88, 12.031], [6.01, 0.866, 10.511], [7.919, 3.57, 10.462], [0.003, 4.905, 6.127], [1.467, 10.311, 6.877], [2.9, 5.617, 5.921], [6.392, 8.9, 7.72], [5.436, 4.038, 6.005], [2.488, 4.297, 16.958], [3.172, 6.606, 11.393], [8.597, 2.072, 10.308], [0.161, 3.307, 5.974], [8.515, 2.015, 5.801], [3.964, 4.501, 12.636], [1.039, 10.096, 12.223], [0.557, 1.868, 10.424], [2.968, 2.53, 9.924], [1.21, 0.959, 13.237], [6.093, 1.733, 9.124], [7.073, 1.446, 6.231], [10.377, 5.223, 7.726], [4.625, 1.343, 8.429], [3.629, 8.592, 6.085], [8.728, 4.813, 9.724], [6.535, 8.962, 6.081], [9.963, 1.967, 6.504], [4.356, 5.309, 8.345], [1.816, 4.348, 11.13], [9.2, 5.596, 5.406], [1.772, 2.738, 10.985], [2.925, 0.035, 10.198], [4.302, 7.778, 11.486], [9.811, 10.182, 9.46], [1.372, 5.433, 5.453], [4.016, 4.548, 5.334], [2.956, 5.472, 7.547], [5.168, 4.098, 7.621], [2.117, 0.875, 7.95], [7.653, 1.059, 12.594], [3.246, 7.139, 5.513], [9.157, 5.873, 8.579], [8.986, 8.568, 16.907], [4.34, 7.506, 22.666], [5.568, 1.414, 17.437], [0.843, 10.32, 22.621], [6.213, 10.318, 18.499], [4.375, 9.396, 19.034], [0.842, 3.7, 21.131], [4.343, 8.952, 21.144], [10.11, 1.957, 16.057], [6.094, 5.115, 20.65], [2.348, 5.633, 18.51], [3.286, 9.669, 16.962], [0.611, 6.518, 18.562], [4.341, 3.699, 21.133], [0.496, 1.241, 18.649], [7.289, 7.089, 14.581], [6.094, 10.365, 20.659], [0.841, 5.066, 22.606], [7.84, 10.32, 22.62], [7.844, 5.067, 22.606], [2.592, 5.114, 20.65], [7.275, 9.721, 14.88], [10.134, 1.322, 13.473], [5.708, 8.738, 14.064], [7.839, 2.262, 22.662], [1.24, 5.141, 14.342], [7.839, 7.507, 22.665], [9.155, 9.339, 13.053], [6.091, 6.362, 22.236], [4.371, 7.929, 17.077], [4.34, 2.26, 22.664], [0.842, 8.954, 21.146], [0.875, 2.77, 17.41], [8.697, 8.431, 14.929], [2.593, 2.585, 20.849], [9.592, 7.839, 20.854], [7.842, 8.953, 21.145], [9.591, 10.366, 20.664], [6.073, 5.237, 18.562], [6.091, 7.839, 20.853], [2.591, 10.366, 20.662], [9.591, 6.36, 22.236], [9.59, 1.118, 22.245], [2.591, 6.362, 22.236], [0.875, 9.142, 19.131], [9.476, 5.45, 18.613], [0.842, 2.262, 22.661], [9.731, 10.068, 18.302], [6.091, 1.114, 22.243], [5.385, 2.313, 12.745], [2.291, 10.467, 18.503], [7.833, 3.943, 11.99], [6.258, 8.693, 17.251], [2.721, 1.767, 17.534], [2.496, 7.047, 16.733], [7.897, 9.09, 19.071], [9.591, 2.587, 20.85], [4.346, 10.318, 22.618], [7.778, 3.991, 19.012], [4.343, 5.066, 22.606], [7.719, 6.504, 18.189], [0.918, 4.014, 19.042], [6.254, 4.556, 13.982], [1.949, 9.219, 15.499], [9.592, 5.114, 20.649], [6.09, 2.586, 20.85], [7.84, 3.701, 21.132], [2.592, 7.84, 20.854], [4.425, 3.868, 18.92], [4.311, 2.946, 17.075], [2.592, 1.117, 22.244], [4.376, 6.481, 18.534], [0.842, 7.506, 22.665], [6.256, 5.925, 14.836], [0.109, 9.018, 13.083], [3.929, 8.523, 14.94], [8.303, 3.055, 14.636], [7.71, 8.072, 17.801], [0.764, 9.975, 16.853], [8.858, 0.356, 12.983], [5.062, 6.352, 15.744], [4.154, 3.375, 14.988], [6.126, 4.068, 16.92], [7.93, 2.72, 16.907], [9.592, 2.244, 14.652], [2.872, 5.632, 14.959], [2.03, 2.099, 12.461], [7.613, 3.796, 13.463], [8.1, 0.876, 18.026], [9.675, 4.157, 17.152], [2.009, 0.426, 14.488]]}, "structure_after_r2SCAN": {"cell_angstrom": [10.5, 10.5, 28.0], "elements": "O Si Si O Si Si O O O O O O O O Si Si O Si O O Si O Si O O O O O O O O O Si Si Si Si O Si O O O O O O O O O Si Si Si O O Si O Si Si Si O O Si O Si O O O O O O O O Si O O O O Hf O Hf Hf O O Hf O O Hf O O O O O O O O O Hf O O O O Hf Hf O Hf Hf Hf O O Hf O Hf O O Hf Hf Hf O Hf O Hf Hf O Hf O O O O O O O O O O O O Hf O O Hf O O Hf Hf O O Be Be O O Be O Be O O O Ce Be Ce O Be O O O", "tags": "001111010100100111101010100001111000001110011111100001000101111000001001212112212111211222221112121212211222212222211212111111122121111222211212111111111111111111", "positions_angstrom": [[3.792, 8.636, 7.721], [7.759, 6.128, 5.988], [9.791, 1.324, 9.564], [5.423, 7.393, 12.503], [0.072, 8.756, 9.043], [2.135, 9.546, 11.101], [2.529, 9.743, 5.792], [4.187, 4.898, 9.889], [0.84, 8.974, 7.595], [9.658, 7.401, 9.056], [9.82, 1.981, 8.124], [0.315, 0.647, 6.104], [1.203, 8.566, 10.218], [5.934, 2.507, 5.698], [5.158, 8.145, 8.462], [6.174, 0.964, 12.147], [5.478, 10.164, 12.769], [3.188, 1.192, 9.084], [0.676, 8.094, 14.15], [5.305, 6.587, 8.08], [4.954, 3.59, 13.531], [7.894, 6.068, 7.599], [3.28, 5.042, 11.206], [7.062, 10.428, 5.652], [6.509, 3.228, 9.651], [6.581, 5.103, 5.54], [7.075, 1.338, 7.85], [5.059, 8.904, 5.415], [7.426, 7.683, 5.579], [4.94, 8.257, 10.051], [3.242, 8.891, 12.035], [6.068, 0.851, 10.503], [7.924, 3.56, 10.434], [0.003, 4.905, 6.127], [1.467, 10.311, 6.877], [2.9, 5.617, 5.921], [6.392, 8.9, 7.72], [5.436, 4.038, 6.005], [2.511, 4.092, 16.962], [3.15, 6.618, 11.358], [8.587, 2.054, 10.3], [0.161, 3.307, 5.974], [8.515, 2.015, 5.801], [3.873, 4.485, 12.638], [1.066, 10.174, 12.216], [0.548, 1.866, 10.432], [2.924, 2.577, 9.855], [1.241, 1.049, 13.235], [6.099, 1.72, 9.124], [7.073, 1.446, 6.231], [10.377, 5.223, 7.726], [4.625, 1.343, 8.429], [3.629, 8.592, 6.085], [8.734, 4.794, 9.694], [6.535, 8.962, 6.081], [9.963, 1.967, 6.504], [4.356, 5.309, 8.345], [1.786, 4.37, 11.131], [9.2, 5.596, 5.406], [1.765, 2.749, 10.959], [2.952, 0.077, 10.217], [4.292, 7.783, 11.469], [9.813, 10.18, 9.449], [1.372, 5.433, 5.453], [4.016, 4.548, 5.334], [2.956, 5.472, 7.547], [5.168, 4.098, 7.621], [2.117, 0.875, 7.95], [7.657, 1.127, 12.677], [3.246, 7.139, 5.513], [9.157, 5.873, 8.579], [8.832, 8.36, 16.957], [4.319, 7.525, 22.66], [5.632, 1.379, 17.295], [0.821, 10.339, 22.616], [6.192, 10.288, 18.463], [4.324, 9.751, 19.059], [0.821, 3.719, 21.126], [4.321, 8.971, 21.138], [9.938, 1.855, 16.105], [6.073, 5.134, 20.644], [2.358, 5.477, 18.484], [2.787, 8.984, 17.244], [0.674, 6.444, 18.457], [4.32, 3.718, 21.128], [0.518, 1.136, 18.498], [7.528, 6.985, 14.417], [6.073, 10.384, 20.654], [0.82, 5.085, 22.6], [7.818, 10.338, 22.615], [7.823, 5.086, 22.601], [2.571, 5.133, 20.645], [7.198, 9.605, 14.977], [10.205, 1.552, 13.43], [5.685, 8.699, 14.048], [7.818, 2.281, 22.656], [0.838, 3.775, 14.824], [7.818, 7.526, 22.659], [9.27, 9.557, 13.265], [6.07, 6.381, 22.23], [4.313, 7.663, 16.728], [4.318, 2.279, 22.659], [0.821, 8.973, 21.141], [0.879, 2.677, 17.314], [8.719, 8.434, 14.969], [2.571, 2.604, 20.843], [9.571, 7.858, 20.849], [7.82, 8.972, 21.139], [9.569, 10.385, 20.659], [6.085, 5.153, 18.569], [6.07, 7.858, 20.848], [2.57, 10.385, 20.656], [9.57, 6.38, 22.231], [9.569, 1.137, 22.24], [2.57, 6.38, 22.23], [0.821, 9.167, 19.087], [9.484, 5.437, 18.588], [0.82, 2.281, 22.655], [9.7, 9.985, 18.179], [6.07, 1.134, 22.237], [5.34, 2.3, 12.673], [2.364, 10.406, 18.565], [7.874, 3.976, 11.946], [6.073, 8.553, 17.366], [2.76, 1.57, 17.39], [2.493, 6.573, 16.316], [7.84, 9.071, 19.061], [9.569, 2.606, 20.845], [4.324, 10.337, 22.612], [7.775, 3.936, 18.984], [4.321, 5.084, 22.601], [7.668, 6.436, 18.29], [0.942, 3.923, 19.006], [6.256, 4.519, 13.861], [1.831, 9.2, 15.428], [9.571, 5.133, 20.643], [6.068, 2.605, 20.844], [7.819, 3.72, 21.126], [2.571, 7.859, 20.848], [4.404, 3.775, 18.91], [4.346, 2.843, 17.046], [2.57, 1.136, 22.238], [4.335, 6.336, 18.299], [0.82, 7.525, 22.66], [6.32, 5.973, 14.5], [0.17, 9.055, 13.068], [3.972, 8.957, 15.02], [8.44, 3.263, 14.603], [7.578, 7.984, 17.862], [0.326, 9.801, 16.476], [8.943, 0.559, 13.083], [5.073, 6.593, 15.191], [4.152, 3.326, 14.937], [6.079, 4.085, 16.859], [7.952, 2.678, 16.828], [9.824, 2.588, 14.634], [2.292, 5.007, 14.862], [2.131, 2.105, 12.407], [7.668, 3.847, 13.412], [8.086, 0.848, 17.989], [9.687, 4.134, 17.151], [1.958, 0.488, 14.526]]}, "run_times": ["melt and quench of 2 cells with the learned potential PET-MAD, 64 runs (162 atoms): 1,854 to 4,591 s each on 4 vCPUs (AMD EPYC, Intel Xeon).", "r²SCAN relaxation, 128 runs (162 atoms): 320 to 6,192 s each on 16 vCPUs (AMD EPYC, Intel Xeon).", "HSE06 single point, 4 runs (162 atoms): 455 to 1,738 s each on 16 vCPUs (AMD EPYC, Intel Xeon)."]}